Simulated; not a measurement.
{"formula": "Mg4Rh5In", "space_group": "P4/mmm", "property": "orbital make-up of the electronic states", "method": {"name": "r²SCAN, with Löwdin's projections of the states", "program": "our DFT code", "known_error": "In our tests on 61 crystals, our DFT code and VASP agreed within 0.05 eV on a centre and 1 point on a share nine times in ten, but another choice of orbitals often changes a share by 10 to 60% of itself, and typically moves a centre by 0.1 eV, or by 0.3 for an early metal's d and 0.7 for a metal's p."}, "notes": ["Our DFT code projects the states on free atoms' orbitals, made orthogonal by Löwdin's method, and our own script averages over energy, so counts and shares are approximate.", "A shell's centre is the mean energy of the middle 80% of its filled states, over all its element's atoms, and its marks are the means around their 10% and 90% points. Its count includes its share of the bonds, so a formally empty shell has one too.", "Energies are from the Fermi level, and states are counted down to −12 eV, or −17 for In 5s and In 5p. A shell may have gaps between its marks, so its centre is a mean and needn't be a level. Weight in a distant band can pull a mark far out, and the centre too.", "Densities of states are of both spins, and are converged to about 5%, except beside narrow peaks and in dips. Those at the Fermi level are averaged over about 0.1 eV, so beside a steep edge they take in its tail.", "The rest of the states lies in shells that aren't named, such as most elements' outer s, or in no orbital, as between the atoms. Most metals' empty p shells aren't projected on, so their neighbours' counts and shares take in part of that weight.", "These states are calculated without spin–orbit coupling, which would split In 5p."], "values": {"filled_shells": {"Rh 4d": {"electrons_per_atom": 8.8, "centre_eV": -1.8, "lower_mark_eV": -3.4, "upper_mark_eV": -0.6}, "In 5s": {"electrons_per_atom": 1.0, "centre_eV": -6.39, "lower_mark_eV": -8.7, "upper_mark_eV": -2.8}, "In 5p": {"electrons_per_atom": 2.1, "centre_eV": -3.63, "lower_mark_eV": -7.0, "upper_mark_eV": -0.9}}, "states_at_the_fermi_level_per_eV_per_atom": 0.41, "mean_states_per_eV_per_atom_in_ranges_from_the_fermi_level": {"−1.5 to 0 eV": 1.42, "−0.3 to 0 eV": 0.58, "0 to 0.3 eV": 0.37, "0 to 1.5 eV": 0.26}, "shares_at_the_fermi_level_percent": {"Rh 4d": 65, "In 5p": 6, "In 5s": 1, "the rest": 29}, "states_at_the_fermi_level_per_eV_per_atom_of_its_element": {"Rh 4d": 0.54, "In 5s": 0.029, "In 5p": 0.25}}, "structure": {"cell": {"a": 3.121, "c": 15.514}, "sites": [["Mg", "2g", 0, 0, 0.0985], ["Mg", "2g", 0, 0, 0.2951], ["Rh", "1c", 0.5, 0.5, 0], ["Rh", "2h", 0.5, 0.5, 0.1968], ["Rh", "2h", 0.5, 0.5, 0.3962], ["In", "1b", 0, 0, 0.5]], "relaxed_in": "r²SCAN", "starting_structure": "a calculated one, made by putting other elements into a structure from the Materials Project or the Crystallography Open Database and relaxing it with the learned potential PET-OMat"}, "ground_state": {"method": "r²SCAN", "program": "our DFT code", "energy_above_hull_meV_per_atom": 19, "magnetic_order": "none"}, "notes_on_the_results": {"notes": ["Within 1.5 eV of the Fermi level the density of states, per eV and atom and averaged over about 0.1 eV, is highest (2.16) at −1.00 eV. It stays above half of that from −1.83 to −0.38 eV, which reaches beyond those 1.5 eV. Within 1.5 eV of the Fermi level it is lowest (0.17) at +0.85 eV."]}, "run_times": {"this_property": ["Our DFT code, r²SCAN single point with density of states (10 atoms, 363 k-points, 2,205-point k-mesh for the density of states): 13 s on 16 vCPUs (AMD EPYC)."]}}